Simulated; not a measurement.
{"formula": "La9InSn2", "space_group": "P4/mmm", "property": "electric field gradients and quadrupole couplings", "method": {"name": "r²SCAN", "program": "dft", "known_error": "In our tests on 74 crystals, none a known magnet or with a U, 83 quadrupole couplings lay typically 10% from the measured ones, but small ones can be far off, and in four salts with nearly degenerate d orbitals Fe's Mössbauer splittings were mostly 1.6 to 3 times too large."}, "notes": ["The gradients are for atoms at rest. Vzz is the tensor's principal value of largest size. A coupling is the size of eQVzz/h, for the isotope's tabulated quadrupole moment Q (Stone, IAEA, INDC(NDS)-0833, 2021). A site's number counts its element's sites in the structure's order.", "Spin–orbit coupling is left out, which can move the gradients at and beside In and Sn. In our tests it moved some heavy elements' by next to nothing, and Bi's in Bi₂Se₃ by over half.", "The gradients are those of the magnetic state, whose order, uneven filling of the orbitals or slight distortion can give a site a gradient or an asymmetry that the structure's symmetry forbids. Where it makes a site's atoms differ, the largest is given. An NQR line leaves out the hyperfine field of that order, which would split it."], "caution": "Some of these results are doubtful; see the notes after them.", "values": {"sites": {"La1": {"Vzz_1e21_V_per_m2": 15.2, "asymmetry": 0.0, "isotope": "139La", "quadrupole_coupling_size_MHz": 75.7, "highest_NQR_line_MHz": 16.2}, "La2": {"Vzz_1e21_V_per_m2": 13.4, "asymmetry": 0.01, "isotope": "139La", "quadrupole_coupling_size_MHz": 66.9, "highest_NQR_line_MHz": 14.3}, "La3": {"Vzz_1e21_V_per_m2": 13.2, "asymmetry": 0.0, "isotope": "139La", "quadrupole_coupling_size_MHz": 65.8, "highest_NQR_line_MHz": 14.1}, "La4": {"Vzz_1e21_V_per_m2": 14.4, "asymmetry": 0.04, "isotope": "139La", "quadrupole_coupling_size_MHz": 71.7, "highest_NQR_line_MHz": 15.4}, "In": {"Vzz_1e21_V_per_m2": -0.34, "asymmetry": 0.0, "Vzz_axis": "along c", "isotope": "115In", "quadrupole_coupling_size_MHz": 6.35, "highest_NQR_line_MHz": 1.06}, "Sn": {"Vzz_1e21_V_per_m2": 0.18, "asymmetry": 0.0}}}, "structure": {"cell": {"a": 5.066, "c": 15.148}, "sites": [["La", "1a", 0, 0, 0], ["La", "2e", 0, 0.5, 0.5], ["La", "2g", 0, 0, 0.3341], ["La", "4i", 0, 0.5, 0.1686], ["In", "1c", 0.5, 0.5, 0], ["Sn", "2h", 0.5, 0.5, 0.3335]], "relaxed_in": "r²SCAN", "starting_structure": "a calculated one from the Alexandria database"}, "ground_state": {"method": "r²SCAN", "program": "dft", "energy_above_hull_meV_per_atom": 0, "magnetic_order": "ferromagnetic", "kind_of_order_is_decided_in_this_method": false}, "notes_on_the_results": {"notes": ["At In, a coarser mesh of k-points changes the gradient by 5%.", "By Löwdin's projections, In's p orbital along the axis of Vzz holds 0.81 electrons, and the two across it 0.80 each on average. These counts move charge from anions to cations, so they compare only between sites with like neighbours, and to about 0.03 electron. In our tests an imbalance of under 0.2 electron followed the gradient poorly.", "At La1, La2, La3, La4 and Sn, a coarser mesh of k-points may change the gradient by up to a quarter, or by 0.04 × 10²¹ V/m² where it is small.", "The remaining notes are on the crystal's structure and ground state.", "The magnetic order is undecided, since the lowest states are too close to rank with confidence. DFT often gives a metal weak moments that the real one lacks, so this one's may not be real."]}, "run_times": {"this_property": ["r²SCAN single point with electric field gradients, 2 runs (12 atoms, spin-polarised): 41 s (256 k-points) and 56 s (486 k-points) on 16 vCPUs (AMD EPYC).", "r²SCAN single point (12 atoms, 256 k-points, spin-polarised): 55 s on 16 vCPUs (AMD EPYC).", "Together these used 41 vCPU-minutes."]}}